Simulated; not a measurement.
{"formula": "Ti2AuIn", "space_group": "Pmmn", "property": "plasma frequency and Fermi velocity", "method": {"name": "r²SCAN", "program": "The DFT code and BoltzTraP2 26.3.1", "known_error": "In our tests on 28 metals, its plasma frequencies missed the measured ones by 13% in the median and were mostly too high, most of all in the magnets Fe and FeSn, at 1.7 and 2.6 times the measured."}, "notes": ["BoltzTraP2 interpolated the bands from 318 irreducible k-points. The sums over the Fermi surface are at 300 K, without spin–orbit coupling. The plasma frequency is Drude's, unscreened. All electrons are taken to have one mean free path λ, which isn't calculated. Correlations that make electrons heavier are left out.", "These are the figures of the magnetic order that is given, and can change much with that order.", "The remaining notes are on the crystal's structure and ground state.", "r²SCAN can give a metal moments that are too large, or that the real one lacks, and can choose the wrong order."], "values": {"plasma_frequency_eV": 3.05, "rms_fermi_velocity_1e5_m_per_s": 3.75, "resistivity_times_mean_free_path_1e-16_ohm_m2": 21.2, "lowest_plasma_frequency_eV": 2.04, "highest_plasma_frequency_eV": 3.51, "resistivity_times_mean_free_path_along_best_axis_1e-16_ohm_m2": 16.6, "resistivity_times_mean_free_path_along_worst_axis_1e-16_ohm_m2": 46.7}, "structure": {"origin_choice": 2, "cell": {"a": 4.688, "b": 5.975, "c": 5.143}, "sites": [["Ti", "4e", 0.25, 0.5013, 0.1553], ["Au", "2a", 0.25, 0.25, 0.6683], ["In", "2b", 0.25, 0.75, 0.6555]], "relaxed_in": "r²SCAN", "starting_structure": "a calculated one from the Open Quantum Materials Database"}, "ground_state": {"method": "r²SCAN", "program": "dft", "energy_above_hull_meV_per_atom": 0, "magnetic_order": "antiferromagnetic"}, "notes_on_the_results": {"notes": ["The plasma frequency is 3.51 eV along b, 3.38 along a and 2.04 along c, with a root mean square of 3.05. On their own k-mesh, these sums have 0.45 states per eV and atom at the Fermi level.", "The resistivity times λ is 16.6 × 10⁻¹⁶ Ω m² along a, 16.7 along b and 46.7 along c, with a harmonic mean of 21.2."]}, "run_times": {"this_property": ["r²SCAN single point with band energies, 5 runs (16 atoms, 336 k-points, spin-polarised): from 53 s (bands at 56 k-points) to 3.7 min (bands at 320 k-points) on 16 vCPUs (Intel Xeon), summing to 10 min.", "BoltzTraP2, band interpolation and Boltzmann transport, 3 runs (16 atoms, 16 bands): from 6 s (56 irreducible k-points) to 8 s (318 irreducible k-points) on 4 vCPUs (AMD EPYC), summing to 21 s.", "Together these used 2.7 vCPU-hours."]}}